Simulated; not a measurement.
{"material": "amorphous SiO₂/largely crystalline HfO₂ with an oxide layer of 75% Y and 25% Tl", "family": "dipole layers between amorphous silica and largely crystalline hafnia", "design": {"dopant": "Tl", "codopant": "Y", "share": 75}, "added_cations_1e14_per_cm2": {"Tl": 1.81, "Y": 5.44}, "method": "Learned potentials made this structure. NEP89 quenched the two films, and PET-MAD relaxed them, and then, with every mass set to 25 u, melted the middle of the stack at 5000 K, held it at 3200 K for 4.5 ps, cooled it to 1400 K in 9 ps and then to 100 K, and relaxed it. r²SCAN at 500 eV (PAW, Γ point, dipole correction) then relaxed it for up to 12 steps, towards 0.12 eV/Å. Atoms tagged 0 stayed where the potentials put them, and those tagged 2 moved as one body. The undoped stacks' and crystalline oxides' values were calculated beforehand in the DFT code, with the same PAW files. A threshold shift is the vacuum step of a blank, which is the same stack with a layer of HfO₂, less this stack's.", "check_against_measurements": "This method missed its check: for six elements, differences between mean shifts were 0.32 V off, where 0.25 was allowed and predicting no change gives 0.44. That supports a large change's direction, and not its size. The other quantities are unchecked. No measured shift was compared for Tl. Measured with Y alone, in other stacks: −0.14 V for 0.1 nm of its oxide, and −0.22 V for 0.7 nm (Zheng et al., IEEE Transactions on Electron Devices, 2022).", "limits": "There is no silicon channel, gate metal or fixed charge, and the layer was put at the interface by hand. The potentials have no explicit long-range electrostatics. PET-MAD's energies favour large dipoles more than r²SCAN's do, so it probably exaggerates differences between layers. The slab's free faces can set its gap. The melt's height is fixed by an assumed volume for each oxide, which the added thickness mostly repeats.", "note": "This is one small glass. Its step scatters from glass to glass by 0.6 to 1.2 V, depending on the layer, so only the mean of many is a prediction. A state's shares are as the DFT code divides it among the atoms, and another division would give other shares.", "zero_of_the_shifts": "The blank only adds HfO₂ to HfO₂, which should shift nothing, yet its vacuum step lies 0.26 ± 0.05 V from that of the stack with no layer, for an unknown cause. So the zero of these shifts is unsure by about that much, and those from the blank were mostly more negative than the measured ones.", "threshold_shift_of_all_cells_V": {"mean": -0.614, "standard_error": 0.071, "cells": 126, "mean_from_the_stack_with_no_layer": -0.345}, "r2SCAN": {"vacuum_step_hafnia_less_silica_eV": -0.583, "slab_gap_eV": 3.843, "highest_filled_state_shares": {"O": 0.83, "Si": 0.01, "Hf": 0.02, "Y": 0.03, "Tl": 0.12}, "lowest_empty_state_shares": {"O": 0.38, "Si": 0.03, "Hf": 0.0, "Y": 0.03, "Tl": 0.56}, "threshold_shift_V": -0.151, "largest_force_left_eV_per_angstrom": 0.101, "dopants": {"Tl": {"effective_coordination_number": 4.12, "oxygen_bond_angstrom": 2.755, "share_of_its_oxygens_on_Si": 0.88, "share_of_its_oxygens_on_Hf": 0.12}, "Y": {"effective_coordination_number": 4.95, "oxygen_bond_angstrom": 2.248, "share_of_its_oxygens_on_Si": 0.4, "share_of_its_oxygens_on_Hf": 0.55}}, "Si_O_Si_bridges": 45, "oxygens_on_one_Si": 7, "O_O_bonds": 0}, "structure_from_the_learned_potentials": {"cell_angstrom": [10.5, 10.5, 29.0], "elements": "O O Si O O O O O O O Si O O O Si Si O O Si Si O O Si Si O O Si O Si Si O Si Si Si Si Si O Si Si O Si O Si O O O O O Si O O O O O O Si O O O O O O O Si O O Si O O O O O O Hf Hf Hf O O O Hf O O O O O Hf O O O Hf Hf Hf O O O Hf O O O O O Hf O O O O O O O Hf O O O O Hf O Hf O O Hf Hf O O O Hf O O O O O Hf O Hf Hf Hf Hf O Hf O O O Hf O Hf O Y O O O Tl O O O Y O Y Tl O Y Y O Y", "tags": "101000101101001011110110100000111000111111111010111100001000001000010111221122212111221111121222212112122121221211111212211122222221111211122221111111111111111111", "positions_angstrom": [[8.376, 8.885, 9.868], [10.096, 2.97, 5.968], [0.998, 9.743, 11.124], [10.276, 7.886, 8.091], [8.275, 9.634, 7.448], [0.673, 5.413, 7.21], [8.493, 4.952, 10.23], [6.567, 9.819, 5.303], [1.122, 6.349, 9.639], [0.601, 0.674, 11.809], [7.968, 6.648, 6.317], [6.172, 6.026, 12.81], [10.433, 0.871, 7.512], [6.603, 4.826, 8.309], [6.29, 7.292, 11.799], [10.237, 1.318, 5.958], [7.355, 3.725, 13.363], [3.224, 5.674, 15.052], [9.611, 1.384, 12.04], [1.938, 5.238, 10.634], [8.426, 7.992, 5.461], [3.636, 2.272, 10.988], [6.167, 4.394, 12.558], [3.906, 7.888, 7.867], [3.004, 6.512, 11.132], [9.047, 0.356, 5.334], [1.273, 0.52, 8.344], [5.052, 3.951, 6.487], [8.095, 9.594, 5.835], [8.754, 8.41, 8.4], [9.26, 2.393, 10.748], [3.541, 8.006, 10.938], [3.098, 2.766, 9.526], [2.573, 0.771, 5.804], [4.541, 2.48, 6.938], [5.128, 10.182, 5.968], [2.477, 9.168, 11.497], [3.732, 7.225, 15.329], [8.714, 9.07, 11.437], [6.175, 4.149, 10.905], [6.938, 5.175, 9.861], [4.955, 8.219, 11.778], [3.352, 3.124, 12.361], [2.8, 4.334, 9.52], [2.378, 4.354, 12.083], [2.347, 10.496, 7.239], [3.392, 8.421, 14.319], [4.578, 6.407, 7.718], [9.657, 3.827, 10.007], [3.006, 2.078, 13.551], [8.518, 0.14, 11.811], [0.468, 4.323, 10.748], [7.896, 7.128, 7.886], [5.435, 1.147, 6.65], [3.135, 2.264, 6.142], [9.962, 4.317, 6.93], [6.499, 6.673, 10.304], [4.354, 2.448, 8.545], [2.32, 7.533, 7.628], [6.473, 6.124, 5.96], [8.878, 5.3, 6.207], [1.109, 0.936, 5.123], [3.977, 8.421, 9.404], [0.96, 6.769, 8.104], [9.624, 3.639, 8.377], [4.681, 8.892, 6.853], [5.628, 5.337, 7.11], [1.838, 1.871, 9.048], [3.78, 10.468, 5.044], [7.616, 8.171, 12.229], [4.743, 3.743, 13.01], [0.956, 9.953, 9.508], [5.768, 5.703, 21.945], [7.023, 2.201, 23.527], [8.581, 3.774, 18.347], [6.057, 2.151, 19.798], [8.491, 5.705, 22.132], [5.769, 2.202, 21.945], [5.731, 0.452, 23.902], [3.289, 7.72, 18.69], [5.729, 7.458, 23.901], [8.214, 0.374, 16.334], [3.438, 0.89, 16.206], [10.223, 5.892, 18.062], [0.476, 3.954, 23.893], [9.607, 7.454, 22.42], [5.328, 7.287, 15.692], [9.83, 7.42, 20.25], [7.158, 3.869, 19.987], [3.6, 0.544, 18.158], [8.614, 0.446, 18.279], [7.025, 9.2, 23.527], [10.156, 0.458, 20.243], [3.243, 2.204, 22.141], [5.772, 9.199, 21.943], [9.606, 3.954, 22.419], [0.477, 0.453, 23.894], [7.374, 2.162, 18.153], [8.493, 9.203, 22.133], [4.635, 3.954, 20.352], [2.382, 5.805, 18.514], [4.355, 7.456, 22.431], [9.877, 9.152, 18.244], [8.173, 7.452, 23.95], [2.918, 3.954, 23.953], [4.77, 9.227, 18.122], [5.73, 3.956, 23.902], [1.837, 4.007, 20.103], [8.17, 3.954, 23.945], [1.768, 9.202, 23.526], [9.836, 4.024, 20.165], [0.476, 7.454, 23.894], [7.128, 7.438, 19.885], [9.932, 2.163, 18.239], [6.077, 5.618, 19.805], [2.789, 7.535, 16.685], [0.611, 2.333, 19.851], [0.519, 5.698, 21.937], [5.767, 3.534, 15.717], [1.769, 5.701, 23.525], [7.025, 5.704, 23.526], [1.84, 7.513, 20.128], [4.66, 0.425, 20.2], [7.257, 0.428, 19.956], [9.606, 0.454, 22.421], [3.241, 9.206, 22.141], [2.917, 0.454, 23.956], [3.242, 5.705, 22.139], [0.516, 2.202, 21.939], [8.172, 0.452, 23.948], [4.357, 0.454, 22.432], [2.282, 1.832, 18.952], [8.583, 7.446, 18.344], [0.575, 9.113, 19.833], [6.047, 9.225, 19.793], [4.358, 3.956, 22.43], [4.921, 5.406, 18.158], [3.346, 3.885, 18.734], [2.366, 3.784, 16.904], [0.518, 9.199, 21.939], [8.489, 2.203, 22.132], [1.77, 2.203, 23.525], [2.915, 7.454, 23.954], [0.755, 5.758, 19.844], [7.357, 9.209, 18.169], [3.753, 3.281, 15.348], [10.299, 8.72, 11.607], [8.011, 7.357, 16.399], [7.561, 5.597, 18.298], [6.55, 1.337, 10.031], [5.898, 0.263, 14.708], [2.252, 9.549, 18.757], [9.405, 2.014, 13.48], [7.434, 2.165, 15.189], [8.412, 3.942, 16.319], [3.834, 0.005, 14.278], [9.767, 4.374, 13.791], [4.703, 2.314, 18.277], [6.57, 5.494, 16.328], [1.474, 5.687, 16.542], [4.62, 7.47, 20.226], [6.736, 9.146, 16.057]]}, "structure_after_r2SCAN": {"cell_angstrom": [10.5, 10.5, 29.0], "elements": "O O Si O O O O O O O Si O O O Si Si O O Si Si O O Si Si O O Si O Si Si O Si Si Si Si Si O Si Si O Si O Si O O O O O Si O O O O O O Si O O O O O O O Si O O Si O O O O O O Hf Hf Hf O O O Hf O O O O O Hf O O O Hf Hf Hf O O O Hf O O O O O Hf O O O O O O O Hf O O O O Hf O Hf O O Hf Hf O O O Hf O O O O O Hf O Hf Hf Hf Hf O Hf O O O Hf O Hf O Y O O O Tl O O O Y O Y Tl O Y Y O Y", "tags": "101000101101001011110110100000111000111111111010111100001000001000010111221122212111221111121222212112122121221211111212211122222221111211122221111111111111111111", "positions_angstrom": [[8.401, 8.899, 9.868], [10.096, 2.97, 5.968], [1.009, 9.759, 11.115], [10.276, 7.886, 8.091], [8.275, 9.634, 7.448], [0.673, 5.413, 7.21], [8.501, 4.954, 10.221], [6.567, 9.819, 5.303], [1.102, 6.367, 9.644], [0.626, 0.694, 11.796], [7.968, 6.648, 6.317], [6.194, 6.053, 12.787], [10.433, 0.871, 7.512], [6.603, 4.826, 8.309], [6.315, 7.321, 11.774], [10.237, 1.318, 5.958], [7.406, 3.734, 13.209], [3.35, 5.906, 14.901], [9.645, 1.412, 12.036], [1.953, 5.263, 10.599], [8.426, 7.992, 5.461], [3.608, 2.316, 10.987], [6.174, 4.426, 12.508], [3.906, 7.888, 7.867], [3.034, 6.544, 11.057], [9.047, 0.356, 5.334], [1.273, 0.52, 8.344], [5.052, 3.951, 6.487], [8.095, 9.594, 5.835], [8.754, 8.41, 8.4], [9.274, 2.397, 10.731], [3.563, 8.04, 10.911], [3.092, 2.78, 9.512], [2.573, 0.771, 5.804], [4.541, 2.48, 6.938], [5.128, 10.182, 5.968], [2.492, 9.191, 11.45], [3.838, 7.458, 15.153], [8.737, 9.096, 11.434], [6.138, 4.199, 10.856], [6.954, 5.204, 9.845], [4.983, 8.24, 11.736], [3.337, 3.199, 12.34], [2.799, 4.351, 9.477], [2.391, 4.441, 12.055], [2.347, 10.496, 7.239], [3.44, 8.626, 14.132], [4.578, 6.407, 7.718], [9.667, 3.832, 10.002], [2.958, 2.204, 13.545], [8.551, 0.164, 11.816], [0.495, 4.317, 10.706], [7.896, 7.128, 7.886], [5.435, 1.147, 6.65], [3.135, 2.264, 6.142], [9.962, 4.317, 6.93], [6.545, 6.71, 10.281], [4.354, 2.448, 8.545], [2.32, 7.533, 7.628], [6.473, 6.124, 5.96], [8.878, 5.3, 6.207], [1.109, 0.936, 5.123], [3.997, 8.461, 9.38], [0.96, 6.769, 8.104], [9.624, 3.639, 8.377], [4.681, 8.892, 6.853], [5.628, 5.337, 7.11], [1.839, 1.876, 9.037], [3.78, 10.468, 5.044], [7.628, 8.206, 12.225], [4.752, 3.781, 12.963], [0.943, 9.956, 9.499], [5.88, 5.974, 21.752], [7.135, 2.472, 23.333], [8.671, 4.01, 18.147], [6.163, 2.41, 19.599], [8.603, 5.976, 21.938], [5.881, 2.473, 21.751], [5.843, 0.724, 23.708], [3.392, 7.991, 18.521], [5.841, 7.729, 23.707], [8.327, 0.577, 16.166], [3.536, 1.139, 16.092], [10.362, 6.202, 17.851], [0.588, 4.225, 23.699], [9.719, 7.725, 22.226], [5.431, 7.56, 15.498], [9.934, 7.687, 20.055], [7.271, 4.108, 19.785], [3.704, 0.796, 18.042], [8.729, 0.686, 18.103], [7.137, 9.471, 23.333], [10.25, 0.724, 20.044], [3.355, 2.475, 21.947], [5.883, 9.47, 21.75], [9.718, 4.225, 22.225], [0.589, 0.724, 23.7], [7.46, 2.4, 17.923], [8.605, 9.474, 21.939], [4.754, 4.225, 20.165], [2.511, 6.069, 18.357], [4.467, 7.727, 22.237], [9.992, 9.411, 18.046], [8.284, 7.723, 23.756], [3.03, 4.225, 23.759], [4.881, 9.487, 17.942], [5.842, 4.227, 23.708], [1.93, 4.276, 19.938], [8.282, 4.225, 23.752], [1.88, 9.474, 23.333], [9.936, 4.304, 19.943], [0.588, 7.724, 23.7], [7.243, 7.691, 19.703], [10.03, 2.417, 18.044], [6.197, 5.875, 19.614], [2.917, 7.791, 16.518], [0.704, 2.604, 19.661], [0.631, 5.969, 21.743], [5.864, 3.805, 15.554], [1.881, 5.972, 23.332], [7.136, 5.975, 23.333], [1.942, 7.786, 19.946], [4.765, 0.694, 20.006], [7.363, 0.694, 19.771], [9.718, 0.726, 22.227], [3.353, 9.477, 21.947], [3.029, 0.725, 23.762], [3.353, 5.976, 21.946], [0.628, 2.473, 21.745], [8.284, 0.723, 23.754], [4.469, 0.726, 22.238], [2.391, 2.098, 18.814], [8.699, 7.694, 18.152], [0.674, 9.38, 19.642], [6.164, 9.472, 19.609], [4.469, 4.227, 22.236], [5.044, 5.659, 17.969], [3.441, 4.154, 18.59], [2.442, 4.036, 16.772], [0.63, 9.47, 21.745], [8.601, 2.474, 21.939], [1.882, 2.474, 23.331], [3.027, 7.725, 23.76], [0.862, 6.032, 19.652], [7.473, 9.458, 18.002], [3.855, 3.387, 15.308], [10.318, 8.735, 11.614], [8.104, 7.608, 16.221], [7.683, 5.847, 18.115], [6.588, 1.472, 10.134], [5.952, 0.513, 14.581], [2.35, 9.818, 18.582], [9.453, 2.07, 13.461], [7.486, 2.352, 15.095], [8.52, 4.199, 16.122], [3.882, 0.202, 14.195], [9.825, 4.451, 13.765], [4.796, 2.591, 18.084], [6.64, 5.752, 16.149], [1.608, 5.945, 16.368], [4.733, 7.735, 20.034], [6.842, 9.391, 15.894]]}, "run_times": ["melt and quench of 2 cells with the learned potential PET-MAD, 64 runs (162 atoms): 1,993 to 5,493 s each on 4 vCPUs (AMD EPYC, Intel Xeon).", "r²SCAN relaxation, 126 runs (162 atoms): 98 to 1,571 s each on 16 vCPUs (AMD EPYC, Intel Xeon).", "HSE06 single point, 3 runs (162 atoms): 834 to 1,563 s each on 16 vCPUs (Intel Xeon)."]}